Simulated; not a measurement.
{"formula": "NaLaSeS", "space_group": "R3m", "property": "relaxed structure and formation energy", "method": {"name": "r²SCAN+rVV10", "program": "dft"}, "notes": ["A learned potential took the relaxation's first steps, and DFT finished it. No distortion of lower symmetry was looked for, except any that an order of spins or orbitals brings, so the crystal may be unstable against one.", "The hull is built from a list of measured and predicted phases of these elements, in the same method. Most of those were relaxed by a learned potential and then loosely by DFT, which in a few left the potential's cell as it was.", "Our list of phases has no other structure of this formula, so none was compared.", "The gap in r²SCAN+rVV10 is typically 20 to 30% too narrow, by our tests."], "values": {"formation_energy_eV_per_atom": -2.069, "energy_above_hull_meV_per_atom": 4, "cohesive_energy_eV_per_atom": 4.85, "band_gap_eV": 2.64, "gap_is_direct": false, "least_direct_gap_eV": 3.12, "density_g_per_cm3": 4.27, "volume_Å3_per_atom": 26.54, "magnetic_order": "none", "dimensions_of_bonding": 3, "is_polar": true, "nearest_neighbours_Å": {"La–S": 2.89, "La–Se": 3.01, "Na–Se": 3.02}, "neighbours": {"Na": "3 Se at 3.02 Å and 3 S at 3.02 Å [NaSe₃S₃ octahedron]", "La": "3 S at 2.89 Å and 3 Se at 3.01 Å [LaS₃Se₃ octahedron, angles 87 to 95°]", "Se": "3 La at 3.01 Å and 3 Na at 3.02 Å", "S": "3 La at 2.89 Å and 3 Na at 3.02 Å"}, "lowest_mixture_of_other_formulas": [{"formula": "NaLaS2", "space_group": "R-3m", "share_of_atoms": 0.5, "formation_energy_eV_per_atom": -2.132, "structure_is_from": "the Materials Project"}, {"formula": "NaLaSe2", "space_group": "R-3m", "share_of_atoms": 0.5, "formation_energy_eV_per_atom": -2.013, "structure_is_from": "the Materials Project"}], "energy_above_that_mixture_meV_per_atom": 4}, "structure": {"cell": {"a": 4.279, "c": 20.08}, "sites": [["Na", "3a", 0, 0, 0], ["La", "3a", 0, 0, 0.4949], ["Se", "3a", 0, 0, 0.2469], ["S", "3a", 0, 0, 0.7532]], "relaxed_in": "r²SCAN+rVV10", "before_relaxation": {"source": "a calculated one from the Alexandria database", "space_group": "R3m", "cell": {"a": 4.307, "c": 20.425}, "sites": [["Na", "3a", 0, 0, 0], ["La", "3a", 0, 0, 0.495], ["Se", "3a", 0, 0, 0.2455], ["S", "3a", 0, 0, 0.7553]]}}, "notes_on_the_results": {"notes": ["Through its 3 Se and 3 S, Na shares edges with 6 Na and 6 La, and corners with 6 La. Through its 3 Se and 3 S, La shares edges with 6 Na and 6 La, and corners with 6 Na.", "The formation energy is relative to bcc Na, double hcp La, trigonal Se and orthorhombic S₈.", "The relaxed crystal is itself among the listed phases, one from Alexandria.", "No moments survive from a start with parallel spins.", "The band gap is indirect, from a point near k = (0.07, 0.07, 0) to the zone-boundary point k = (0, 0.5, 1). The least direct gap lies at the zone-boundary point k = (0, 0.5, 1). Here k is in the reciprocal axes of the conventional cell."], "on_the_method": {"known_error": "On compounds with a large volume per atom in our tests, it missed measured formation enthalpies by 0.06 eV per atom and volumes by 1.7% on average. Its competing phases and elements may have used any of our builds. Put on one zero, their energies agreed within 0.13 meV per atom in nine of ten, but about one magnetic run in fifty ended in another state."}}, "run_times": {"relaxation_and_ground_state": ["The learned potential PET-MAD, first guess at the structure, which DFT may not use (4 atoms): 12 s on 4 vCPUs (AMD EPYC).", "r²SCAN+rVV10 single point, 2 runs (4 atoms): 7 s (108 k-points, spin-polarised) and 8 s (392 k-points) on 4 vCPUs (Intel Xeon).", "r²SCAN+rVV10 relaxation (4 atoms, 108 k-points, 6 steps): 10 s on 4 vCPUs (Intel Xeon).", "r²SCAN+rVV10 single point with band energies, 2 runs (4 atoms, 108 k-points): 7 s (bands at 69 k-points) and 7 s (bands at 30 k-points) on 4 vCPUs (Intel Xeon).", "Together these used 3.4 vCPU-minutes."]}}